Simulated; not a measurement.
{"material": "amorphous Al₇₃Ba₂₀Hf₇ oxide", "family": "amorphous high-κ oxides", "design": {"base": "Al", "second": "Ba", "second_percent": 20, "third": "Hf", "third_percent": 7, "fourth": null, "fourth_percent": 0, "nitrogen": 0}, "nominal_atomic_percent": {"Al": 29.98, "Ba": 8.21, "Hf": 2.87, "O": 58.93}, "method": "One cell of this glass, which learned potentials quenched from the melt and DFT then relaxed. One cell's values scatter about the glass's. Springs kept the hot anions from pairing. So fast a quench leaves more disorder than a real glass has, and the composition may really crystallise or unmix. VASP then calculated the cells in r²SCAN+rVV10 at one k-point, without spin. A cell counts as relaxed if no force is over 0.15 eV/Å. A learned potential proposes how the ions follow a strain or a field, and directions in which it slides are pinned. That can leave one cell's modulus a fifth too high. The moduli are Voigt's averages, an upper bound. Neighbours are counted within 1.32 times the cation's usual distance to its three nearest anions, and their means are over the cations. The mean bond length averages each kind of bond's median. The formation energy is from the elements' crystals and molecules, whose runs had their own cutoff and k-meshes, with no correction. The electrons' responses are plain r²SCAN's. The spectrum is of independent electrons on a finer mesh, with the empty bands raised by HSE06's shift. Tauc's line is fitted where α is 30,000 to 200,000 per cm, and no gap is given where it ends well below the cells' lowest transitions. The index is at 633 nm, from ε∞ in a finite field, with that spectrum's dispersion.", "check_against_measurements": {"summary": "Against measurements on dense films and bulk glasses of oxides and oxynitrides, this method's mean error, and its root-mean-square error in a change, were: density 1% low and 5% (45 cases); Young's modulus 18% low and 21% (29 cases); index 1% high and 3% (34 cases); dielectric constant κ 3% low and 37% (76 cases); Tauc gap 13% low and 23% (31 cases, and 1 with no value). Over amorphous materials of all sorts, they were 1% high and 2% for 50 bond lengths, and 1% high and 13% for 53 coordination numbers. No formation energy or thermal conductivity was compared.", "properties": {"density": {"bar": "met", "least_change_taken_as_resolved": "12%"}, "Young's modulus": {"bar": "missed, with an error in a change of 21% (23% among films), against a bar of 11% and 64% for predicting no change", "least_change_taken_as_resolved": "26%"}, "refractive index": {"bar": "missed, with an error in a change of 4.1% among films, against a bar of 3.5% and 19% for predicting no change", "least_change_taken_as_resolved": "7%"}, "dielectric constant κ": {"bar": "missed, with an error in a change of 37% (45% among films), against a bar of 15% and 90% for predicting no change", "least_change_taken_as_resolved": "57%"}, "Tauc gap": {"bar": "missed, with an error in a change of 23%, against a bar of 9% and 39% for predicting no change", "least_change_taken_as_resolved": "26%"}, "mean bond length": {"bar": "missed, with an error in a change of 2.7% among films, against a bar of 2% and 22% for predicting no change", "least_change_taken_as_resolved": "4%"}, "mean coordination number": {"bar": "missed, with an error in a change of 13% (15% among films), against a bar of 10% and 69% for predicting no change", "least_change_taken_as_resolved": "17%"}}}, "atoms_in_the_cell": {"Al": 30, "Ba": 8, "Hf": 3, "O": 59}, "density_g_per_cm3": 4.297, "youngs_modulus_gpa": 114.944, "mean_coordination": 5.171, "mean_bond_length_angstrom": 2.139, "formation_energy_ev_per_atom": -3.32, "static_dielectric_constant": 10.806, "refractive_index": 1.732, "tauc_gap_ev": 5.815, "bulk_modulus_gpa": 89.829, "shear_modulus_gpa": 44.665, "electronic_dielectric_constant": 2.945, "hse06_gap_between_levels_at_gamma_ev": 5.26, "failures": [], "structure_from_the_learned_potential": {"cubic_cell_side_angstrom": 10.957, "positions_angstrom": {"Al": [[7.873, 10.901, 9.509], [5.212, 6.141, 10.907], [4.609, 0.596, 4.241], [1.265, 2.987, 8.079], [7.373, 1.45, 3.528], [4.87, 1.075, 9.023], [7.547, 7.95, 10.127], [2.817, 7.011, 1.858], [3.44, 2.843, 2.716], [2.118, 7.765, 5.88], [5.327, 6.169, 5.924], [2.022, 2.331, 5.352], [9.725, 4.538, 9.533], [1.984, 0.787, 10.254], [10.186, 1.803, 10.657], [2.656, 10.952, 7.491], [1.795, 5.032, 4.132], [1.628, 10.199, 4.855], [0.844, 1.249, 2.313], [2.566, 5.279, 6.941], [9.857, 10.256, 3.885], [10.309, 1.4, 5.278], [10.162, 7.022, 0.512], [7.492, 6.974, 1.999], [7.463, 4.6, 4.136], [7.925, 9.939, 1.565], [4.155, 8.381, 4.136], [5.024, 5.482, 2.801], [8.223, 6.421, 7.519], [4.481, 4.101, 8.455]], "Ba": [[10.058, 4.103, 2.219], [7.448, 2.219, 7.126], [6.487, 2.894, 0.553], [10.466, 9.423, 7.98], [2.189, 4.334, 0.063], [6.793, 9.359, 5.973], [3.324, 8.274, 9.144], [4.781, 10.256, 1.222]], "Hf": [[0.534, 9.332, 1.393], [10.19, 4.451, 6.371], [9.997, 7.138, 4.368]], "O": [[2.694, 4.09, 8.474], [10.89, 8.411, 10.699], [10.876, 10.7, 5.496], [10.576, 7.396, 2.24], [5.855, 7.539, 10.103], [5.125, 2.559, 8.14], [1.966, 2.526, 1.871], [1.967, 1.615, 7.095], [10.36, 1.787, 1.458], [6.978, 8.599, 2.203], [8.255, 6.002, 3.297], [4.338, 4.131, 1.986], [7.665, 9.61, 10.748], [7.149, 0.499, 2.042], [8.42, 4.034, 5.445], [9.49, 0.448, 9.894], [0.033, 4.255, 8.346], [4.357, 10.788, 7.9], [9.51, 6.411, 6.295], [8.547, 4.864, 8.253], [8.979, 8.851, 4.493], [10.099, 2.391, 6.658], [9.576, 9.966, 2.102], [7.943, 10.616, 7.8], [8.449, 7.705, 8.676], [1.847, 10.516, 9.024], [2.482, 8.722, 4.268], [1.894, 5.652, 2.476], [2.907, 0.705, 4.913], [4.44, 1.433, 2.714], [2.094, 6.9, 7.515], [5.794, 5.247, 4.384], [5.124, 4.692, 9.957], [6.175, 5.875, 1.48], [4.585, 7.742, 5.688], [2.6, 6.068, 5.263], [9.115, 3.198, 10.471], [2.855, 3.51, 4.26], [1.328, 0.153, 0.795], [4.94, 9.883, 3.849], [0.013, 5.127, 4.483], [7.458, 3.187, 3.053], [0.585, 2.083, 4.214], [8.936, 0.872, 4.255], [4.25, 7.074, 2.932], [0.882, 2.135, 9.76], [0.73, 10.563, 3.225], [6.411, 0.87, 9.852], [3.681, 1.239, 10.335], [3.545, 6.533, 0.315], [4.41, 5.163, 7.036], [10.562, 5.468, 10.818], [0.444, 7.964, 5.344], [1.42, 3.913, 6.32], [2.385, 8.631, 1.445], [2.136, 9.564, 6.554], [8.39, 7.003, 0.461], [6.802, 6.659, 6.617], [6.188, 1.16, 4.847]]}}, "structure_relaxed_by_dft": {"cubic_cell_side_angstrom": 10.939, "positions_angstrom": {"Al": [[7.869, 10.881, 9.501], [5.203, 6.131, 10.883], [4.606, 0.598, 4.236], [1.249, 2.976, 8.057], [7.361, 1.45, 3.533], [4.872, 1.073, 9.007], [7.536, 7.942, 10.117], [2.801, 7.002, 1.855], [3.436, 2.835, 2.708], [2.125, 7.749, 5.865], [5.31, 6.157, 5.906], [2.02, 2.322, 5.34], [9.709, 4.537, 9.517], [1.979, 0.795, 10.235], [10.168, 1.799, 10.642], [2.658, 10.932, 7.478], [1.792, 5.019, 4.121], [1.623, 10.169, 4.848], [0.836, 1.246, 2.319], [2.556, 5.266, 6.933], [9.841, 10.238, 3.891], [10.287, 1.399, 5.288], [10.152, 7.012, 0.508], [7.479, 6.96, 1.998], [7.449, 4.594, 4.14], [7.906, 9.926, 1.572], [4.157, 8.369, 4.124], [5.011, 5.471, 2.788], [8.206, 6.415, 7.501], [4.476, 4.084, 8.43]], "Ba": [[10.045, 4.094, 2.215], [7.453, 2.208, 7.117], [6.465, 2.884, 0.569], [10.453, 9.388, 7.955], [2.171, 4.324, 0.055], [6.783, 9.35, 5.975], [3.303, 8.263, 9.137], [4.758, 10.232, 1.211]], "Hf": [[0.524, 9.328, 1.383], [10.183, 4.454, 6.367], [9.98, 7.13, 4.361]], "O": [[2.691, 4.068, 8.452], [10.869, 8.401, 10.667], [10.864, 10.685, 5.488], [10.557, 7.392, 2.237], [5.841, 7.54, 10.093], [5.126, 2.545, 8.109], [1.958, 2.519, 1.876], [1.973, 1.611, 7.08], [10.336, 1.781, 1.46], [6.964, 8.582, 2.201], [8.242, 5.996, 3.304], [4.329, 4.12, 1.97], [7.655, 9.597, 10.74], [7.137, 0.5, 2.051], [8.416, 4.03, 5.442], [9.486, 0.436, 9.883], [0.044, 4.271, 8.339], [4.356, 10.756, 7.898], [9.509, 6.414, 6.293], [8.535, 4.858, 8.233], [8.957, 8.836, 4.496], [10.11, 2.389, 6.678], [9.557, 9.955, 2.107], [7.939, 10.604, 7.788], [8.422, 7.702, 8.654], [1.844, 10.502, 9.01], [2.489, 8.711, 4.251], [1.885, 5.637, 2.47], [2.898, 0.699, 4.891], [4.44, 1.428, 2.705], [2.078, 6.888, 7.505], [5.777, 5.236, 4.374], [5.123, 4.687, 9.926], [6.166, 5.862, 1.472], [4.563, 7.729, 5.684], [2.587, 6.053, 5.255], [9.101, 3.196, 10.453], [2.854, 3.501, 4.254], [1.333, 0.158, 0.793], [4.946, 9.87, 3.846], [0.011, 5.123, 4.47], [7.448, 3.182, 3.057], [0.574, 2.078, 4.21], [8.913, 0.868, 4.27], [4.24, 7.061, 2.924], [0.869, 2.134, 9.741], [0.73, 10.541, 3.22], [6.407, 0.866, 9.841], [3.675, 1.253, 10.311], [3.536, 6.518, 0.316], [4.402, 5.144, 7.013], [10.551, 5.455, 10.804], [0.453, 7.973, 5.316], [1.412, 3.904, 6.306], [2.378, 8.622, 1.432], [2.141, 9.545, 6.543], [8.379, 6.987, 0.46], [6.798, 6.644, 6.578], [6.176, 1.169, 4.85]]}}, "run_times": ["melt and quench on the learned potential PET-MAD-S 1.6 (with VASP's single points, to correct its pressure), 6 runs (100 to 102 atoms): 6,837 to 7,922 s each on 4 vCPUs (AMD EPYC, Intel Xeon).", "r²SCAN+rVV10 relaxation in VASP, 6 runs (100 to 102 atoms): 309 to 958 s each on 16 vCPUs (AMD EPYC).", "r²SCAN response to a field in VASP, 4 runs (100 to 102 atoms): 736 to 2,113 s each on 16 vCPUs (AMD EPYC, Intel Xeon).", "r²SCAN+rVV10 force constants in VASP, 4 runs (100 to 102 atoms): 424 to 762 s each on 16 vCPUs (AMD EPYC, Intel Xeon).", "r²SCAN+rVV10 elastic constants in VASP, 6 runs (100 to 102 atoms): 725 to 1,490 s each on 16 vCPUs (AMD EPYC, Intel Xeon).", "HSE06 levels in VASP, 4 runs (100 to 102 atoms): 138 to 353 s each on 16 vCPUs (AMD EPYC, Intel Xeon).", "r²SCAN optical spectrum in VASP, 4 runs (100 to 102 atoms): 887 to 1,850 s each on 16 vCPUs (AMD EPYC)."]}